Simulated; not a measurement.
{"material": "amorphous Al₅₀Mg₂₉Si₂₁ oxide", "family": "silicate glasses and oxynitrides", "design": {"base": "Al", "second": "Si", "second_percent": 21, "third": "Mg", "third_percent": 29, "fourth": null, "fourth_percent": 0, "nitrogen": 0}, "nominal_atomic_percent": {"Al": 20.33, "Mg": 11.79, "O": 59.35, "Si": 8.54}, "method": "One cell of this glass, which learned potentials quenched from the melt and DFT then relaxed. One cell's values scatter about the glass's. Springs kept the hot anions from pairing. So fast a quench leaves more disorder than a real glass has, and the composition may really crystallise or unmix. VASP then calculated the cells in r²SCAN+rVV10 at one k-point, without spin. A cell counts as relaxed if no force is over 0.15 eV/Å. A learned potential proposes how the ions follow a strain or a field, and directions in which it slides are pinned. That can leave one cell's modulus a fifth too high. The moduli are Voigt's averages, an upper bound. Neighbours are counted within 1.32 times the cation's usual distance to its three nearest anions, and their means are over the cations. The mean bond length averages each kind of bond's median. The formation energy is from the elements' crystals and molecules, whose runs had their own cutoff and k-meshes, with no correction. The electrons' responses are plain r²SCAN's. The spectrum is of independent electrons on a finer mesh, with the empty bands raised by HSE06's shift. Tauc's line is fitted where α is 30,000 to 200,000 per cm, and no gap is given where it ends well below the cells' lowest transitions. The index is at 633 nm, from ε∞ in a finite field, with that spectrum's dispersion.", "check_against_measurements": {"summary": "Against measurements on dense films and bulk glasses of oxides and oxynitrides, this method's mean error, and its root-mean-square error in a change, were: density 1% low and 5% (45 cases); Young's modulus 18% low and 21% (29 cases); index 1% high and 3% (34 cases); dielectric constant κ 3% low and 37% (76 cases); Tauc gap 13% low and 23% (31 cases, and 1 with no value). Over amorphous materials of all sorts, they were 1% high and 2% for 50 bond lengths, and 1% high and 13% for 53 coordination numbers. No formation energy or thermal conductivity was compared.", "properties": {"density": {"bar": "met", "least_change_taken_as_resolved": "12%"}, "Young's modulus": {"bar": "missed, with an error in a change of 21% (23% among films), against a bar of 11% and 64% for predicting no change", "least_change_taken_as_resolved": "26%"}, "refractive index": {"bar": "missed, with an error in a change of 4.1% among films, against a bar of 3.5% and 19% for predicting no change", "least_change_taken_as_resolved": "7%"}, "dielectric constant κ": {"bar": "missed, with an error in a change of 37% (45% among films), against a bar of 15% and 90% for predicting no change", "least_change_taken_as_resolved": "57%"}, "Tauc gap": {"bar": "missed, with an error in a change of 23%, against a bar of 9% and 39% for predicting no change", "least_change_taken_as_resolved": "26%"}, "mean bond length": {"bar": "missed, with an error in a change of 2.7% among films, against a bar of 2% and 22% for predicting no change", "least_change_taken_as_resolved": "4%"}, "mean coordination number": {"bar": "missed, with an error in a change of 13% (15% among films), against a bar of 10% and 69% for predicting no change", "least_change_taken_as_resolved": "17%"}}}, "atoms_in_the_cell": {"Al": 20, "Mg": 12, "O": 60, "Si": 9}, "density_g_per_cm3": 2.892, "youngs_modulus_gpa": 112.536, "mean_coordination": 4.463, "mean_bond_length_angstrom": 1.854, "formation_energy_ev_per_atom": -3.096, "bulk_modulus_gpa": 86.687, "shear_modulus_gpa": 43.835, "failures": [], "structure_from_the_learned_potential": {"cubic_cell_side_angstrom": 10.564, "positions_angstrom": {"Al": [[6.245, 3.145, 4.177], [4.734, 5.125, 5.985], [2.72, 2.659, 7.961], [8.651, 7.662, 2.984], [6.469, 7.608, 5.084], [6.573, 5.675, 7.727], [7.73, 0.764, 7.371], [6.198, 10.561, 9.497], [5.673, 2.427, 7.57], [10.01, 4.896, 3.073], [1.284, 7.708, 0.196], [10.088, 1.925, 6.392], [3.899, 9.427, 0.12], [6.326, 3.653, 0.957], [0.888, 9.039, 3.352], [5.63, 0.066, 5.044], [0.254, 3.102, 0.659], [8.832, 9.457, 5.429], [4.033, 1.998, 10.433], [8.285, 2.534, 2.0]], "Mg": [[2.912, 4.041, 4.105], [9.387, 6.019, 10.543], [4.034, 0.2, 7.591], [0.391, 10.41, 1.1], [5.271, 5.665, 2.726], [0.621, 8.099, 7.822], [1.878, 4.737, 9.632], [4.308, 1.247, 2.584], [3.797, 7.689, 8.505], [9.017, 8.885, 9.619], [9.506, 6.699, 5.862], [8.704, 3.439, 8.985]], "O": [[7.415, 2.351, 8.04], [7.994, 7.043, 4.476], [7.485, 3.259, 5.331], [9.33, 6.261, 2.121], [1.175, 5.085, 3.166], [6.069, 0.759, 6.706], [6.519, 10.548, 0.641], [7.296, 8.829, 2.396], [5.224, 1.495, 9.166], [1.877, 0.2, 5.51], [4.922, 2.69, 1.208], [3.538, 5.075, 2.467], [3.993, 2.195, 6.915], [3.535, 0.488, 0.721], [7.798, 2.902, 0.338], [1.835, 3.618, 1.098], [6.991, 9.322, 5.235], [10.24, 1.464, 8.075], [9.481, 4.917, 4.711], [0.346, 9.788, 9.329], [5.545, 4.268, 7.304], [8.143, 0.904, 2.544], [10.487, 7.366, 9.665], [10.281, 4.255, 10.028], [7.546, 5.178, 9.265], [5.513, 1.622, 4.179], [6.078, 5.437, 0.867], [0.661, 6.335, 6.683], [2.991, 5.165, 5.779], [5.5, 7.411, 3.578], [7.695, 10.144, 8.675], [3.224, 3.256, 9.523], [5.069, 10.015, 3.289], [2.704, 6.042, 8.294], [5.631, 6.642, 6.308], [5.116, 4.482, 4.406], [7.795, 7.391, 10.515], [4.825, 8.368, 1.205], [0.467, 2.211, 4.969], [2.208, 1.007, 8.478], [2.765, 2.099, 3.672], [4.79, 9.528, 9.102], [9.73, 8.841, 3.872], [0.957, 0.254, 3.067], [9.838, 3.329, 2.162], [1.565, 3.897, 7.555], [2.107, 8.448, 4.433], [5.63, 6.691, 8.971], [8.033, 5.578, 6.708], [7.013, 3.604, 2.653], [8.897, 0.594, 6.013], [9.499, 3.491, 6.92], [0.977, 8.604, 1.671], [9.544, 8.484, 6.676], [2.693, 8.375, 10.03], [2.437, 8.707, 7.159], [1.762, 6.065, 0.634], [4.234, 9.748, 5.783], [0.468, 1.476, 0.008], [9.127, 9.774, 0.834]], "Si": [[2.102, 5.04, 1.824], [1.913, 5.413, 7.018], [1.538, 1.236, 4.268], [6.682, 6.304, 10.156], [0.702, 0.753, 9.062], [2.66, 9.315, 5.676], [7.795, 10.246, 1.555], [8.568, 4.266, 5.89], [5.567, 8.697, 2.564]]}}, "structure_relaxed_by_dft": {"cubic_cell_side_angstrom": 10.548, "positions_angstrom": {"Al": [[6.239, 3.144, 4.182], [4.716, 5.12, 5.99], [2.707, 2.65, 7.937], [8.635, 7.647, 2.974], [6.455, 7.601, 5.083], [6.561, 5.674, 7.723], [7.725, 0.765, 7.362], [6.184, 0.0, 9.482], [5.663, 2.426, 7.557], [10.006, 4.886, 3.075], [1.281, 7.682, 0.191], [10.067, 1.938, 6.378], [3.883, 9.402, 0.112], [6.32, 3.645, 0.948], [0.889, 9.011, 3.343], [5.624, 0.069, 5.032], [0.256, 3.091, 0.662], [8.816, 9.457, 5.414], [4.012, 1.997, 10.419], [8.275, 2.533, 2.013]], "Mg": [[2.929, 4.031, 4.092], [9.37, 5.999, 10.522], [4.027, 0.205, 7.577], [0.396, 10.391, 1.102], [5.288, 5.646, 2.737], [0.616, 8.098, 7.816], [1.87, 4.727, 9.611], [4.308, 1.238, 2.578], [3.79, 7.676, 8.481], [9.002, 8.875, 9.604], [9.488, 6.707, 5.85], [8.698, 3.429, 8.977]], "O": [[7.4, 2.347, 8.043], [7.975, 7.031, 4.466], [7.482, 3.26, 5.331], [9.325, 6.247, 2.119], [1.188, 5.074, 3.164], [6.061, 0.762, 6.694], [6.506, 10.545, 0.641], [7.279, 8.816, 2.39], [5.202, 1.495, 9.15], [1.874, 0.191, 5.497], [4.915, 2.682, 1.203], [3.558, 5.061, 2.454], [3.984, 2.194, 6.893], [3.519, 0.481, 0.716], [7.8, 2.899, 0.346], [1.84, 3.597, 1.102], [6.981, 9.317, 5.221], [10.208, 1.454, 8.055], [9.479, 4.919, 4.711], [0.339, 9.76, 9.308], [5.535, 4.264, 7.307], [8.125, 0.904, 2.56], [10.473, 7.337, 9.645], [10.275, 4.246, 10.014], [7.538, 5.179, 9.259], [5.516, 1.618, 4.165], [6.074, 5.429, 0.87], [0.649, 6.335, 6.673], [2.977, 5.157, 5.764], [5.489, 7.397, 3.577], [7.679, 10.126, 8.662], [3.208, 3.247, 9.498], [5.047, 9.997, 3.283], [2.699, 6.029, 8.275], [5.616, 6.636, 6.308], [5.104, 4.469, 4.415], [7.793, 7.394, 10.507], [4.817, 8.347, 1.191], [0.464, 2.212, 4.954], [2.196, 1.001, 8.459], [2.774, 2.091, 3.666], [4.779, 9.515, 9.081], [9.713, 8.825, 3.868], [0.958, 0.246, 3.058], [9.831, 3.323, 2.166], [1.548, 3.886, 7.534], [2.121, 8.423, 4.412], [5.621, 6.694, 8.96], [8.019, 5.589, 6.706], [6.996, 3.612, 2.652], [8.88, 0.607, 5.993], [9.489, 3.501, 6.926], [0.97, 8.58, 1.661], [9.515, 8.484, 6.673], [2.683, 8.353, 10.002], [2.432, 8.688, 7.147], [1.769, 6.047, 0.628], [4.235, 9.73, 5.776], [0.457, 1.469, 0.004], [9.116, 9.767, 0.833]], "Si": [[2.117, 5.024, 1.82], [1.897, 5.403, 6.999], [1.538, 1.233, 4.254], [6.671, 6.312, 10.15], [0.689, 0.745, 9.044], [2.664, 9.291, 5.662], [7.781, 10.234, 1.557], [8.561, 4.277, 5.891], [5.55, 8.679, 2.557]]}}, "run_times": ["melt and quench on the learned potential PET-MAD-S 1.6 (with VASP's single points, to correct its pressure), 6 runs (96 to 101 atoms): 6,703 to 12,867 s each on 4 vCPUs (AMD EPYC).", "r²SCAN+rVV10 relaxation in VASP, 6 runs (96 to 101 atoms): 179 to 670 s each on 16 vCPUs (AMD EPYC, Intel Xeon).", "r²SCAN response to a field in VASP, 4 runs (96 to 101 atoms): 696 to 1,174 s each on 16 vCPUs (AMD EPYC).", "r²SCAN+rVV10 force constants in VASP, 4 runs (96 to 101 atoms): 369 to 669 s each on 16 vCPUs (AMD EPYC, Intel Xeon).", "r²SCAN+rVV10 elastic constants in VASP, 6 runs (96 to 101 atoms): 582 to 1,274 s each on 16 vCPUs (AMD EPYC).", "HSE06 levels in VASP, 4 runs (96 to 101 atoms): 92 to 293 s each on 16 vCPUs (AMD EPYC).", "r²SCAN optical spectrum in VASP, 4 runs (96 to 101 atoms): 457 to 692 s each on 16 vCPUs (AMD EPYC, Intel Xeon)."]}